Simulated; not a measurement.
{"material": "amorphous Si₆₂Ba₁₅Al₁₄Ca₉ oxynitride with 15% N", "family": "silicate glasses and oxynitrides", "design": {"base": "Si", "second": "Al", "second_percent": 14, "third": "Ba", "third_percent": 15, "fourth": "Ca", "fourth_percent": 9, "nitrogen": 15}, "nominal_atomic_percent": {"Al": 5.44, "Ba": 5.83, "Ca": 3.5, "N": 9.17, "O": 51.95, "Si": 24.1}, "method": "One cell of this glass, which learned potentials quenched from the melt and DFT then relaxed. One cell's values scatter about the glass's. Springs kept the hot anions from pairing. So fast a quench leaves more disorder than a real glass has, and the composition may really crystallise or unmix. VASP then calculated the cells in r²SCAN+rVV10 at one k-point, without spin. A cell counts as relaxed if no force is over 0.15 eV/Å. A learned potential proposes how the ions follow a strain or a field, and directions in which it slides are pinned. That can leave one cell's modulus a fifth too high. The moduli are Voigt's averages, an upper bound. Neighbours are counted within 1.32 times the cation's usual distance to its three nearest anions, and their means are over the cations. The mean bond length averages each kind of bond's median. The formation energy is from the elements' crystals and molecules, whose runs had their own cutoff and k-meshes, with no correction. The electrons' responses are plain r²SCAN's. The spectrum is of independent electrons on a finer mesh, with the empty bands raised by HSE06's shift. Tauc's line is fitted where α is 30,000 to 200,000 per cm, and no gap is given where it ends well below the cells' lowest transitions. The index is at 633 nm, from ε∞ in a finite field, with that spectrum's dispersion.", "check_against_measurements": {"summary": "Against measurements on dense films and bulk glasses of oxides and oxynitrides, this method's mean error, and its root-mean-square error in a change, were: density 1% low and 5% (45 cases); Young's modulus 18% low and 21% (29 cases); index 1% high and 3% (34 cases); dielectric constant κ 3% low and 37% (76 cases); Tauc gap 13% low and 23% (31 cases, and 1 with no value). Over amorphous materials of all sorts, they were 1% high and 2% for 50 bond lengths, and 1% high and 13% for 53 coordination numbers. No formation energy or thermal conductivity was compared.", "properties": {"density": {"bar": "met", "least_change_taken_as_resolved": "12%"}, "Young's modulus": {"bar": "missed, with an error in a change of 21% (23% among films), against a bar of 11% and 64% for predicting no change", "least_change_taken_as_resolved": "26%"}, "refractive index": {"bar": "missed, with an error in a change of 4.1% among films, against a bar of 3.5% and 19% for predicting no change", "least_change_taken_as_resolved": "7%"}, "dielectric constant κ": {"bar": "missed, with an error in a change of 37% (45% among films), against a bar of 15% and 90% for predicting no change", "least_change_taken_as_resolved": "57%"}, "Tauc gap": {"bar": "missed, with an error in a change of 23%, against a bar of 9% and 39% for predicting no change", "least_change_taken_as_resolved": "26%"}, "mean bond length": {"bar": "missed, with an error in a change of 2.7% among films, against a bar of 2% and 22% for predicting no change", "least_change_taken_as_resolved": "4%"}, "mean coordination number": {"bar": "missed, with an error in a change of 13% (15% among films), against a bar of 10% and 69% for predicting no change", "least_change_taken_as_resolved": "17%"}}}, "atoms_in_the_cell": {"Al": 5, "Ba": 6, "Ca": 4, "N": 9, "O": 52, "Si": 24}, "density_g_per_cm3": 3.152, "youngs_modulus_gpa": 58.585, "mean_coordination": 4.744, "mean_bond_length_angstrom": 2.056, "formation_energy_ev_per_atom": -2.787, "static_dielectric_constant": 7.794, "refractive_index": 1.653, "tauc_gap_ev": 5.309, "bulk_modulus_gpa": 48.759, "shear_modulus_gpa": 22.537, "electronic_dielectric_constant": 2.679, "hse06_gap_between_levels_at_gamma_ev": 3.692, "failures": [], "structure_from_the_learned_potential": {"cubic_cell_side_angstrom": 11.338, "positions_angstrom": {"Al": [[8.712, 5.803, 9.251], [4.67, 5.365, 7.13], [5.683, 6.49, 9.264], [6.43, 6.54, 0.379], [7.759, 9.459, 4.517]], "Ba": [[2.007, 4.919, 9.443], [10.397, 1.47, 7.37], [6.386, 2.822, 9.194], [7.648, 9.55, 10.441], [2.792, 0.53, 6.412], [3.911, 9.283, 3.404]], "Ca": [[2.682, 8.078, 7.158], [9.649, 2.299, 3.486], [6.949, 1.487, 5.446], [10.431, 8.51, 7.838]], "N": [[9.97, 4.974, 10.604], [5.706, 7.009, 7.426], [1.186, 0.497, 0.587], [0.983, 9.715, 6.859], [10.415, 0.233, 2.686], [5.377, 7.601, 10.651], [8.93, 8.982, 3.191], [0.623, 4.985, 1.907], [6.973, 8.189, 5.58]], "O": [[10.269, 2.359, 0.365], [7.131, 5.862, 10.121], [8.158, 10.953, 1.461], [8.419, 7.016, 7.808], [11.012, 7.546, 5.686], [7.581, 0.97, 7.643], [2.55, 11.196, 9.517], [6.619, 9.729, 7.77], [4.618, 0.811, 8.244], [2.89, 8.215, 9.912], [1.468, 2.445, 2.401], [2.956, 5.6, 6.823], [9.809, 9.19, 0.915], [4.706, 5.057, 8.875], [1.284, 3.587, 7.375], [8.733, 3.026, 5.714], [1.727, 11.338, 3.378], [10.114, 5.771, 3.858], [7.584, 5.455, 5.859], [0.921, 7.335, 8.61], [8.195, 10.682, 5.758], [1.383, 3.143, 11.278], [10.009, 6.724, 1.441], [4.72, 4.104, 3.559], [11.331, 9.706, 4.29], [2.139, 8.201, 4.895], [8.443, 4.33, 8.123], [6.544, 10.419, 3.586], [7.568, 1.496, 3.27], [4.801, 10.105, 10.12], [4.802, 1.734, 4.929], [0.25, 1.02, 9.781], [0.678, 7.063, 11.113], [9.325, 4.205, 1.875], [7.607, 7.572, 1.144], [5.888, 0.343, 1.356], [11.288, 1.086, 5.054], [3.183, 4.358, 1.384], [7.89, 3.195, 11.086], [1.007, 5.234, 5.153], [9.569, 7.381, 10.043], [4.408, 9.342, 6.314], [2.827, 3.388, 5.265], [5.283, 2.898, 1.272], [0.608, 9.59, 10.198], [3.624, 9.077, 0.989], [5.216, 4.032, 6.172], [9.115, 10.292, 8.303], [3.54, 0.947, 1.916], [5.598, 5.503, 1.469], [10.131, 5.193, 6.411], [4.426, 1.322, 10.757]], "Si": [[1.945, 0.92, 2.061], [9.513, 10.313, 2.148], [4.769, 1.411, 0.999], [9.283, 3.7, 0.238], [10.931, 5.988, 5.26], [10.462, 5.315, 2.347], [4.166, 8.739, 10.89], [0.357, 1.857, 11.227], [8.696, 4.423, 6.507], [4.721, 4.266, 1.952], [8.982, 8.039, 1.811], [1.656, 3.822, 1.509], [1.266, 8.097, 9.972], [0.774, 8.871, 5.433], [10.463, 6.52, 11.086], [7.886, 10.749, 7.376], [7.335, 6.869, 6.598], [7.034, 0.21, 2.495], [0.122, 11.271, 3.949], [1.954, 4.415, 6.179], [4.429, 3.281, 4.936], [4.155, 0.173, 9.599], [1.198, 11.088, 10.373], [5.797, 8.724, 6.739]]}}, "structure_relaxed_by_dft": {"cubic_cell_side_angstrom": 11.317, "positions_angstrom": {"Al": [[8.696, 5.785, 9.24], [4.655, 5.352, 7.119], [5.662, 6.488, 9.254], [6.43, 6.525, 0.377], [7.747, 9.44, 4.501]], "Ba": [[1.997, 4.899, 9.422], [10.38, 1.488, 7.363], [6.358, 2.828, 9.171], [7.646, 9.56, 10.431], [2.763, 0.522, 6.376], [3.878, 9.261, 3.404]], "Ca": [[2.676, 8.062, 7.143], [9.616, 2.304, 3.484], [6.932, 1.49, 5.448], [10.417, 8.492, 7.846]], "N": [[9.951, 4.954, 10.585], [5.684, 7.005, 7.409], [1.202, 0.49, 0.591], [0.985, 9.689, 6.876], [10.415, 0.245, 2.678], [5.372, 7.602, 10.645], [8.931, 8.968, 3.185], [0.616, 4.985, 1.901], [6.956, 8.172, 5.561]], "O": [[10.261, 2.354, 0.406], [7.114, 5.851, 10.103], [8.158, 10.935, 1.461], [8.399, 6.996, 7.799], [10.977, 7.538, 5.686], [7.57, 0.98, 7.64], [2.54, 11.177, 9.481], [6.607, 9.719, 7.752], [4.596, 0.841, 8.2], [2.899, 8.204, 9.872], [1.464, 2.435, 2.402], [2.942, 5.573, 6.804], [9.812, 9.178, 0.909], [4.691, 5.053, 8.864], [1.264, 3.559, 7.354], [8.716, 3.015, 5.701], [1.738, 11.313, 3.393], [10.079, 5.767, 3.855], [7.561, 5.44, 5.847], [0.926, 7.29, 8.596], [8.172, 10.668, 5.744], [1.384, 3.138, 11.263], [9.992, 6.708, 1.432], [4.725, 4.099, 3.557], [11.297, 9.702, 4.31], [2.12, 8.176, 4.89], [8.424, 4.314, 8.116], [6.527, 10.384, 3.565], [7.545, 1.489, 3.272], [4.806, 10.1, 10.061], [4.79, 1.714, 4.908], [0.236, 1.012, 9.777], [0.698, 7.044, 11.103], [9.288, 4.207, 1.873], [7.599, 7.558, 1.148], [5.892, 0.332, 1.324], [11.278, 1.106, 5.053], [3.183, 4.342, 1.392], [7.882, 3.156, 11.059], [0.992, 5.215, 5.134], [9.567, 7.366, 10.024], [4.395, 9.338, 6.286], [2.816, 3.371, 5.242], [5.287, 2.888, 1.264], [0.61, 9.562, 10.174], [3.606, 9.131, 0.956], [5.2, 4.008, 6.171], [9.107, 10.276, 8.295], [3.552, 0.946, 1.927], [5.598, 5.488, 1.461], [10.108, 5.185, 6.407], [4.403, 1.32, 10.727]], "Si": [[1.956, 0.911, 2.068], [9.518, 10.299, 2.147], [4.767, 1.403, 0.987], [9.266, 3.686, 0.239], [10.903, 5.982, 5.253], [10.433, 5.306, 2.346], [4.167, 8.748, 10.851], [0.361, 1.846, 11.227], [8.675, 4.412, 6.501], [4.723, 4.252, 1.947], [8.979, 8.028, 1.807], [1.649, 3.817, 1.515], [1.276, 8.072, 9.951], [0.765, 8.863, 5.447], [10.462, 6.494, 11.063], [7.877, 10.737, 7.366], [7.315, 6.86, 6.584], [7.019, 0.204, 2.484], [0.126, 11.261, 3.952], [1.94, 4.393, 6.16], [4.42, 3.263, 4.924], [4.141, 0.185, 9.555], [1.198, 11.061, 10.357], [5.785, 8.715, 6.72]]}}, "run_times": ["melt and quench on the learned potential PET-MAD-S 1.6 (with VASP's single points, to correct its pressure), 6 runs (98 to 103 atoms): 5,642 to 15,181 s each on 4 vCPUs (AMD EPYC).", "r²SCAN+rVV10 relaxation in VASP, 6 runs (98 to 103 atoms): 361 to 801 s each on 16 vCPUs (AMD EPYC, Intel Xeon).", "r²SCAN response to a field in VASP, 4 runs (98 to 103 atoms): 1,227 to 2,889 s each on 16 vCPUs (AMD EPYC, Intel Xeon).", "r²SCAN+rVV10 force constants in VASP, 4 runs (98 to 103 atoms): 441 to 622 s each on 16 vCPUs (AMD EPYC, Intel Xeon).", "r²SCAN+rVV10 elastic constants in VASP, 6 runs (98 to 103 atoms): 432 to 866 s each on 16 vCPUs (AMD EPYC, Intel Xeon).", "HSE06 levels in VASP, 4 runs (98 to 103 atoms): 176 to 404 s each on 16 vCPUs (AMD EPYC, Intel Xeon).", "r²SCAN optical spectrum in VASP, 4 runs (98 to 103 atoms): 398 to 650 s each on 16 vCPUs (AMD EPYC, Intel Xeon)."]}